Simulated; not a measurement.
{"series": "H in the N vacancy → the vacancy + H on a nearby anion, in a cell of charge +2, at the vacancy that N133 leaves in a stack of Si₃N₄ on the polar faces of Al₀.₂₅Ga₀.₇₅N, and in stacks of the same bonding, by the channel's share of Al", "what_changes": "the channel's share of Al", "about": "These values are gathered from the members' own records, and the series may have further members that aren't given here. A pair of members is compared in the methods that have both. The methods disagree on it if two put it in opposite orders, each by more than any stated margin, and it's otherwise too close to tell if one is within that margin. Signs are counted likewise. A percentage is null where the mean size is within the margin. Agreement between methods doesn't show that they're right.", "quantities": [{"quantity": "the barrier from the start, in eV", "methods_and_checks": ["Plane-wave PAW DFT, with waves that fade out about a cutoff of 510 eV and end at 561, the one k-point (¼, ¼, ¼) and 0.01 eV of Gaussian smearing. A learned potential proposed each route, and r²SCAN and HSE06 each relaxed its ends and its elastic band, unless a member's note says otherwise. The other hybrids are single points on HSE06's path, and the other functionals on r²SCAN's. Each member has its own lowest route, so the partner atoms can differ, as well as what the series changes. A route has a start and an end. Each is this route's own local minimum, with the reactants or the products side by side, and their lowest form can lie well under it. Against 10 measured activation energies of H₂'s reaction with dangling bonds and of the H's loss, with zero-point terms, HSE06 was 0.35 eV off on average (16% of their size). That missed our marks, but beat predicting no change between like cases. The others' mean misses were: HISS 0.36 eV (17%), r²SCAN 0.39 eV (18%). At the Si and Ge of a channel, its barriers counted from H₂ in the gas were on average 0.33 eV too low (21%), and its energies to free an H atom 0.48 eV too high (18%). Some of the measured barriers count from H₂ dissolved in the oxide, which could move that first error by 0.1 eV (6%) either way. Those are all in Si, SiGe, SiC or SiO₂, and no other material's, passivant's or step's energy was checked."], "members": [{"member": "0%: a vacancy of N, with GaN", "HSE06": 2.35, "HISS": 2.61, "r²SCAN": 2.3}, {"member": "25%: a vacancy of N, with Al₀.₂₅Ga₀.₇₅N", "note": "In r²SCAN another route's end, with the products placed otherwise, lies 0.17 eV under this one's, so the barrier from there is that much higher.", "HSE06": 2.33, "HISS": 2.61, "r²SCAN": 2.25}], "agreement": {"margin": 0.05, "all methods": {"on_each_member's_sign": {"agree": 2, "disagree": 0}, "on_each_pair's_order": {"agree": 0, "disagree": 0, "too_close_to_tell": 1}}, "HISS against HSE06": {"on_each_member's_sign": {"agree": 2, "disagree": 0}, "on_each_pair's_order": {"agree": 0, "disagree": 0, "too_close_to_tell": 1}, "mean_difference": 0.27, "mean_absolute_difference_as_percent_of_the_mean_size": 11.5, "mean_absolute_difference_in_changes_between_members_as_percent_of_their_mean_size": null}, "r²SCAN against HSE06": {"on_each_member's_sign": {"agree": 2, "disagree": 0}, "on_each_pair's_order": {"agree": 0, "disagree": 0, "too_close_to_tell": 1}, "mean_difference": -0.065, "mean_absolute_difference_as_percent_of_the_mean_size": 2.8, "mean_absolute_difference_in_changes_between_members_as_percent_of_their_mean_size": null}}}, {"quantity": "the reverse barrier, in eV", "methods_and_checks": ["Plane-wave PAW DFT, with waves that fade out about a cutoff of 510 eV and end at 561, the one k-point (¼, ¼, ¼) and 0.01 eV of Gaussian smearing. A learned potential proposed each route, and r²SCAN and HSE06 each relaxed its ends and its elastic band, unless a member's note says otherwise. The other hybrids are single points on HSE06's path, and the other functionals on r²SCAN's. Each member has its own lowest route, so the partner atoms can differ, as well as what the series changes. A route has a start and an end. Each is this route's own local minimum, with the reactants or the products side by side, and their lowest form can lie well under it. Against 10 measured activation energies of H₂'s reaction with dangling bonds and of the H's loss, with zero-point terms, HSE06 was 0.35 eV off on average (16% of their size). That missed our marks, but beat predicting no change between like cases. The others' mean misses were: HISS 0.36 eV (17%), r²SCAN 0.39 eV (18%). At the Si and Ge of a channel, its barriers counted from H₂ in the gas were on average 0.33 eV too low (21%), and its energies to free an H atom 0.48 eV too high (18%). Some of the measured barriers count from H₂ dissolved in the oxide, which could move that first error by 0.1 eV (6%) either way. Those are all in Si, SiGe, SiC or SiO₂, and no other material's, passivant's or step's energy was checked."], "members": [{"member": "0%: a vacancy of N, with GaN", "HSE06": 1.49, "HISS": 1.59, "r²SCAN": 1.34}, {"member": "25%: a vacancy of N, with Al₀.₂₅Ga₀.₇₅N", "note": "In r²SCAN another route's end, with the products placed otherwise, lies 0.17 eV under this one's, so the barrier from there is that much higher.", "HSE06": 1.22, "HISS": 1.39, "r²SCAN": 1.12}], "agreement": {"margin": 0.05, "all methods": {"on_each_member's_sign": {"agree": 2, "disagree": 0}, "on_each_pair's_order": {"agree": 1, "disagree": 0}}, "HISS against HSE06": {"on_each_member's_sign": {"agree": 2, "disagree": 0}, "on_each_pair's_order": {"agree": 1, "disagree": 0}, "mean_difference": 0.135, "mean_absolute_difference_as_percent_of_the_mean_size": 10.0, "mean_absolute_difference_in_changes_between_members_as_percent_of_their_mean_size": 25.9}, "r²SCAN against HSE06": {"on_each_member's_sign": {"agree": 2, "disagree": 0}, "on_each_pair's_order": {"agree": 1, "disagree": 0}, "mean_difference": -0.125, "mean_absolute_difference_as_percent_of_the_mean_size": 9.2, "mean_absolute_difference_in_changes_between_members_as_percent_of_their_mean_size": 18.5}}}, {"quantity": "the reaction energy, in eV", "methods_and_checks": ["Plane-wave PAW DFT, with waves that fade out about a cutoff of 510 eV and end at 561, the one k-point (¼, ¼, ¼) and 0.01 eV of Gaussian smearing. A learned potential proposed each route, and r²SCAN and HSE06 each relaxed its ends and its elastic band, unless a member's note says otherwise. The other hybrids are single points on HSE06's path, and the other functionals on r²SCAN's. Each member has its own lowest route, so the partner atoms can differ, as well as what the series changes. A route has a start and an end. Each is this route's own local minimum, with the reactants or the products side by side, and their lowest form can lie well under it. Against 10 measured activation energies of H₂'s reaction with dangling bonds and of the H's loss, with zero-point terms, HSE06 was 0.35 eV off on average (16% of their size). That missed our marks, but beat predicting no change between like cases. The others' mean misses were: HISS 0.36 eV (17%), r²SCAN 0.39 eV (18%). At the Si and Ge of a channel, its barriers counted from H₂ in the gas were on average 0.33 eV too low (21%), and its energies to free an H atom 0.48 eV too high (18%). Some of the measured barriers count from H₂ dissolved in the oxide, which could move that first error by 0.1 eV (6%) either way. Those are all in Si, SiGe, SiC or SiO₂, and no other material's, passivant's or step's energy was checked."], "members": [{"member": "0%: a vacancy of N, with GaN", "HSE06": 0.86, "HISS": 1.03, "r²SCAN": 0.96}, {"member": "25%: a vacancy of N, with Al₀.₂₅Ga₀.₇₅N", "note": "In r²SCAN another route's end, with the products placed otherwise, lies 0.17 eV under this one's, so the barrier from there is that much higher.", "HSE06": 1.12, "HISS": 1.22, "r²SCAN": 1.13}], "agreement": {"margin": 0.05, "all methods": {"on_each_member's_sign": {"agree": 2, "disagree": 0}, "on_each_pair's_order": {"agree": 1, "disagree": 0}}, "HISS against HSE06": {"on_each_member's_sign": {"agree": 2, "disagree": 0}, "on_each_pair's_order": {"agree": 1, "disagree": 0}, "mean_difference": 0.135, "mean_absolute_difference_as_percent_of_the_mean_size": 13.6, "mean_absolute_difference_in_changes_between_members_as_percent_of_their_mean_size": 26.9}, "r²SCAN against HSE06": {"on_each_member's_sign": {"agree": 2, "disagree": 0}, "on_each_pair's_order": {"agree": 1, "disagree": 0}, "mean_difference": 0.055, "mean_absolute_difference_as_percent_of_the_mean_size": 5.6, "mean_absolute_difference_in_changes_between_members_as_percent_of_their_mean_size": 34.6}}}]}